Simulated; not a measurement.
{"formula": "Pb2SnGeS5", "space_group": "Cmc2_1", "property": "electric field gradients and quadrupole couplings", "method": {"name": "r²SCAN+rVV10", "program": "dft", "known_error": "In our tests on 74 crystals, 83 quadrupole couplings of various elements lay typically 10% from the measured ones, and within 25% four times in five, though small ones can be far off."}, "notes": ["The gradients are for atoms at rest. Vzz is the tensor's principal value of largest size. A coupling is the size of eQVzz/h, for the isotope's tabulated quadrupole moment Q (Stone, IAEA, INDC(NDS)-0833, 2021). A site's number counts its element's sites in the structure's order.", "Spin–orbit coupling is left out, which can move the gradients at and beside Pb and Sn. In our tests it moved some heavy elements' by next to nothing, and Bi's in Bi₂Se₃ by over half.", "We haven't compared a gradient at Pb1 and Pb2 with measurement, so the known error doesn't cover it."], "caution": "Some of these results are doubtful; see the notes after them.", "values": {"sites": {"Pb1": {"Vzz_1e21_V_per_m2": 7.23, "asymmetry": 0.64}, "Pb2": {"Vzz_1e21_V_per_m2": -11.1, "asymmetry": 0.23}, "Sn": {"Vzz_1e21_V_per_m2": -11.9, "asymmetry": 0.04}, "Ge": {"Vzz_1e21_V_per_m2": -8.14, "asymmetry": 0.64, "isotope": "73Ge", "quadrupole_coupling_size_MHz": 38.6, "highest_NQR_line_MHz": 6.21}, "S1": {"Vzz_1e21_V_per_m2": 15.6, "asymmetry": 0.86, "Vzz_axis": "along a", "isotope": "33S", "quadrupole_coupling_size_MHz": 26.1, "highest_NQR_line_MHz": 14.6}, "S2": {"Vzz_1e21_V_per_m2": -1.7, "asymmetry": 0.04, "Vzz_axis": "towards a neighbouring Pb", "isotope": "33S", "quadrupole_coupling_size_MHz": 2.85, "highest_NQR_line_MHz": 1.43}, "S3": {"Vzz_1e21_V_per_m2": -2.92, "asymmetry": 0.84, "Vzz_axis": "along a", "isotope": "33S", "quadrupole_coupling_size_MHz": 4.91, "highest_NQR_line_MHz": 2.73}, "S4": {"Vzz_1e21_V_per_m2": 12.3, "asymmetry": 0.47, "Vzz_axis": "towards a neighbouring Ge", "isotope": "33S", "quadrupole_coupling_size_MHz": 20.7, "highest_NQR_line_MHz": 10.7}, "S5": {"Vzz_1e21_V_per_m2": 12.3, "asymmetry": 0.37, "Vzz_axis": "towards a neighbouring Ge", "isotope": "33S", "quadrupole_coupling_size_MHz": 20.7, "highest_NQR_line_MHz": 10.6}}}, "structure": {"cell": {"a": 3.879, "b": 18.011, "c": 12.559}, "sites": [["Pb", "4a", 0, 0.1322, 0], ["Pb", "4a", 0, 0.128, 0.3374], ["Sn", "4a", 0, 0.1942, 0.7076], ["Ge", "4a", 0, 0.4588, 0.0561], ["S", "4a", 0, 0.0069, 0.6507], ["S", "4a", 0, 0.2825, 0.3534], ["S", "4a", 0, 0.3348, 0.6704], ["S", "4a", 0, 0.3397, 0.0186], ["S", "4a", 0, 0.4769, 0.4094]], "relaxed_in": "r²SCAN+rVV10", "starting_structure": "a calculated one from the Alexandria database"}, "ground_state": {"method": "r²SCAN+rVV10", "program": "dft", "energy_above_hull_meV_per_atom": 49, "magnetic_order": "none"}, "notes_on_the_results": {"notes": ["By Löwdin's projections, S1's p orbital along the axis of Vzz holds 1.24 electrons, and the two across it 1.63 each on average; S4's p orbital along the axis of Vzz holds 1.31 electrons, and the two across it 1.62 each on average; S5's p orbital along the axis of Vzz holds 1.31 electrons, and the two across it 1.64 each on average. These counts move charge from anions to cations, so they compare only between sites with like neighbours, and to about 0.03 electron. In our tests such counts followed large changes of a gradient, but not always those of about 10%.", "At Pb1, Pb2, Sn and Ge, a coarser mesh of k-points may change the gradient by up to a quarter, or by 0.04 × 10²¹ V/m² where it is small.", "Where the asymmetry is near 1, Vzz's sign and axis say little.", "The remaining notes are on the crystal's structure and ground state.", "The ground state's bands, in r²SCAN+rVV10, touch or overlap only slightly, and that functional can close a real gap."]}, "run_times": {"this_property": ["r²SCAN+rVV10 single point with electric field gradients, 2 runs (18 atoms): 26 s (240 k-points) and 82 s (540 k-points) on 16 vCPUs (Intel Xeon).", "r²SCAN+rVV10 single point (18 atoms, 240 k-points): 55 s on 16 vCPUs (Intel Xeon).", "Together these used 43 vCPU-minutes."]}}